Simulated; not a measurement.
{"formula": "Y3RuSn2", "space_group": "Pnma", "property": "Mössbauer parameters", "of": {"nucleus": "119Sn"}, "method": {"name": "r²SCAN", "program": "dft", "known_error": "In our tests its isomer shifts missed 27 measured ones by 0.12 mm/s on average, and its splittings were typically a quarter off, and too large for tin(II)."}, "notes": ["The parameters are for atoms at rest. Velocities are for the γ ray of 23.87 keV. The splitting has the sign of eQVzz, for the excited level's tabulated quadrupole moment Q of −132 mb (Stone, IAEA, INDC(NDS)-0833, 2021). A site's number counts its element's sites in the structure's order.", "The isomer shift is against CaSnO₃ or SnO₂, from the density at the nucleus by a straight line that is fitted to the measured shifts of 27 sites. How well it ranks similar crystals hasn't been tested.", "Spin–orbit coupling is left out, which can move the gradients at and beside Sn. In our tests it moved some heavy elements' by next to nothing, and Bi's in Bi₂Se₃ by over half.", "Where the asymmetry is near 1, the signs and Vzz's axis say little."], "structure": {"cell": {"a": 12.387, "b": 4.357, "c": 11.61}, "sites": [["Y", "4c", 0.0547, 0.25, 0.1307], ["Y", "4c", 0.2423, 0.25, 0.7888], ["Y", "4c", 0.3791, 0.25, 0.0464], ["Ru", "4c", 0.1278, 0.25, 0.3682], ["Sn", "4c", 0.0018, 0.25, 0.6906], ["Sn", "4c", 0.3118, 0.25, 0.4948]], "relaxed_in": "r²SCAN", "starting_structure": "a calculated one from the Alexandria database"}, "values": {"sites": {"Sn1": {"isomer_shift_mm_per_s": 1.77, "quadrupole_splitting_mm_per_s": 0.24, "Vzz_1e21_V_per_m2": 2.52, "asymmetry": 1.0}, "Sn2": {"isomer_shift_mm_per_s": 1.77, "quadrupole_splitting_mm_per_s": 0.73, "Vzz_1e21_V_per_m2": -8.8, "asymmetry": 0.04, "Vzz_axis": "at 15° to its shortest bond (to Ru)"}}, "mean_isomer_shift_mm_per_s": 1.77}, "ground_state": {"method": "r²SCAN", "program": "dft", "energy_above_hull_meV_per_atom": 34, "magnetic_order": "none"}, "notes_on_the_results": {"notes": ["At Sn1 the asymmetry is so near 1 that the quadrupole splitting and Vzz have no sign.", "By Löwdin's projections, Sn1's valence shell holds 1.33 s and 3.21 p electrons, of which the p orbital along the axis of Vzz holds 1.09 electrons, and the two across it 1.06 each on average; Sn2's valence shell holds 1.38 s and 3.29 p electrons, of which the p orbital along the axis of Vzz holds 1.11 electrons, and the two across it 1.09 each on average. These counts move charge from anions to cations, so they compare only between sites with like neighbours, and to about 0.03 electron. In our tests an imbalance of under 0.2 electron followed the gradient poorly. In a few test crystals an s electron was worth about +3.6 mm/s of shift, and a p electron −0.4."]}, "run_times": {"this_property": ["r²SCAN single point with electric field gradients, 2 runs (24 atoms): 32 s (144 k-points) and 56 s (320 k-points) on 16 vCPUs (Intel Xeon).", "r²SCAN single point (24 atoms, 144 k-points): 60 s on 16 vCPUs (Intel Xeon).", "Together these used 39 vCPU-minutes."]}}